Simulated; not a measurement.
{"formula": "La6Mg23Sb", "space_group": "Fm-3m", "property": "vacancy", "of": {"defect": "Mg vacancy", "site": ["Mg", "32f", 0.1239, 0.1239, 0.1239], "charge": 0}, "method": {"name": "r²SCAN supercell, relaxed in a fixed cell", "program": "dft", "known_error": "In 25 pure metals the vacancy's energy was 0.3 eV from the measured one on average and up to 1.1 eV off; no alloy or metallic compound was checked, and of magnetic compounds only two oxides, whose O vacancies were 0.3 and 0.9 eV too high."}, "notes": ["It is in a supercell of 60 atoms that repeats every 10.4 Å.", "Its cell was run without spin, so no moment was looked for.", "In the compound the chemical potential of Mg is at most its element's, and wherever it is lower, the vacancy costs less by as much.", "An element's sites are numbered in the order in which the structure lists them.", "The values leave out spin–orbit coupling."], "structure": {"cell": {"a": 14.712}, "sites": [["La", "24e", 0.2832, 0, 0], ["Mg", "4a", 0, 0, 0], ["Mg", "24d", 0, 0.25, 0.25], ["Mg", "32f", 0.1239, 0.1239, 0.1239], ["Mg", "32f", 0.328, 0.328, 0.328], ["Sb", "4b", 0.5, 0.5, 0.5]], "relaxed_in": "r²SCAN", "starting_structure": "a measured one from the Crystallography Open Database"}, "values": {"formation_energy_with_its_atom_put_in_its_element_eV": 1.23, "the_same_with_no_atom_moved_eV": 1.29, "element_as": "hcp Mg (space group P6_3/mmc)", "change_of_net_moment_muB": null}, "ground_state": {"method": "r²SCAN", "program": "dft", "energy_above_hull_meV_per_atom": 0, "magnetic_order": "none"}, "notes_on_the_results": {"notes": ["Of the sites that DFT relaxed, the cheapest is Mg3.", "Relaxing moves the nearest atoms: 10 Mg by between 0.17 Å inwards and 0.07 Å outwards; 3 La by 0.09 Å inwards.", "A learned potential (PET-OMat) gave DFT its first guesses, and found no other low minimum by pushing the atoms around this vacancy. Also relaxed: Mg1, 0.04 eV higher (its largest move is Mg's 0.15 Å); Mg4, 0.06 eV higher (its largest move is Mg's 0.08 Å); Mg2, 0.16 eV higher (its largest move is Mg's 0.10 Å). Part of that comparison is only on the relaxation's coarser k-points."]}, "run_times": {"this_property": ["The learned potential PET-OMat, relaxations of a supercell with a vacancy (59 atoms, 4 defect positions): 33 s on 16 vCPUs (Intel Xeon).", "r²SCAN relaxation in a fixed cell, 6 runs (18 k-points): from 25 s (59 atoms, 4 steps) to 2.1 min (59 atoms, 7 steps) on 16 vCPUs (AMD EPYC), summing to 6.2 min.", "r²SCAN single point, 8 runs: from 13 s (59 atoms, 18 k-points) to 2.8 min (59 atoms, 96 k-points) on 16 vCPUs (AMD EPYC), summing to 8.6 min.", "r²SCAN single point (30 atoms, 36 k-points): 58 s on 4 vCPUs (Intel Xeon).", "Together these used 4.1 vCPU-hours.", "Its runs, timed or not, include those on the perfect crystal, but not any shared ones behind its element's energy."]}}